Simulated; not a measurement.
{"formula": "Ti4CoSb2", "space_group": "I4/mcm", "property": "magnetic ground state among collinear orders", "method": {"name": "r²SCAN", "program": "dft", "known_error": "On metals with no moment on V to Ni or in an f shell in our tests, it told rightly whether a magnet has a net moment or is an antiferromagnet in 4 of 7, gave moments to 7 of 18 that have no magnetic order, and made weak magnets' moments several times too large. Its competing phases and elements may have used any of our builds. Put on one zero, their energies agreed within 0.13 meV per atom in nine of ten, but about one magnetic run in fifty ended in another state."}, "notes": ["The moments are spins alone, and a site's is that within a sphere whose radius is about 0.4 of its atom's shortest bond.", "The values with spin–orbit coupling rest on a further run, with no atom moved and the spins started along c. All the others leave it out.", "r²SCAN puts the magnetic metals Cr, Fe and Co too low in energy beside many of their compounds, so one that has been made can seem unstable, most of all where that element is among its competing phases."], "caution": "Some of these results are doubtful; see the notes after them.", "values": {"magnetic_order": "antiferromagnetic", "kind_of_order_is_decided_in_this_method": false, "net_moment_μB_per_formula_unit": 0.0, "site_moments_μB": {"Ti": [0.35, -0.35]}, "with_spin_orbit": {"sizes_of_spin_moments_μB": {"Ti": 0.36}}, "without_it_on_the_same_k_points": {"sizes_of_spin_moments_μB": {"Ti": 0.36}}, "list_of_orders": [{"order": "the ground state's order (spins opposed in none of the Ti–Ti pairs at 2.93 Å, all at 2.96 Å and all at 4.37 Å)", "energy_meV_per_magnetic_atom": -1.6}, {"order": "spins opposed in none of the Ti–Ti pairs at 2.93 Å and all at 4.37 Å (0.3 μB on only half of the Ti)", "energy_meV_per_magnetic_atom": -1.3}, {"order": "spins opposed in none of the Ti–Ti pairs at 2.93 Å, half at 2.96 Å and all at 4.37 Å (0.3 μB on only half of the Ti)", "energy_meV_per_magnetic_atom": -0.5}, {"order": "spins opposed in none of the Ti–Ti pairs at 2.93 Å, 1/3 at 2.96 Å and all at 4.37 Å (0.2 μB on only 5/8 of the Ti)", "energy_meV_per_magnetic_atom": -0.4}, {"order": "no moments", "energy_meV_per_magnetic_atom": 0}]}, "structure": {"cell": {"a": 10.335, "c": 4.833}, "sites": [["Ti", "16k", 0.08, 0.199, 0], ["Co", "4a", 0, 0, 0.25], ["Sb", "8h", 0.145, 0.645, 0]], "relaxed_in": "r²SCAN", "starting_structure": "a calculated one, made by putting other elements into a structure from the Materials Project or the Crystallography Open Database and relaxing it with the learned potential PET-OMat"}, "ground_state": {"method": "r²SCAN", "program": "dft", "energy_above_hull_meV_per_atom": 49}, "notes_on_the_results": {"notes": ["By their coarse meshes of k-points, the list's energies can be several meV off.", "The magnetic order is undecided, since the lowest states are too close to rank with confidence. The values are for one of them. Spins are parallel out to 2.93 Å, and opposed in all of the Ti–Ti pairs at 2.98 Å and in all at 3.13 Å. Only some starts reach its moments, and DFT often gives such a metal moments that the real one lacks, so this one's may not be real.", "This is the lowest state found from 34 collinear starts. The list's distances and energies, per Ti, are from rougher runs with fewer k-points, on the structure relaxed from parallel spins. With the two compared states relaxed and with the full k-points, this state lies 2.4 meV per Ti below the state without moments."]}}